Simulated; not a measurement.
{"series": "Ions by the loss of F from SnMe₃₋ₙFₙ, in the gas", "what_changes": "the number of Me ligands that F replaces, n", "about": "These values are gathered from the members' own records, and the series may have further members that aren't given here. A pair of members is compared in the methods that have both. The methods disagree on it if two put it in opposite orders, each by more than any stated margin, and it's otherwise too close to tell if one is within that margin. Signs are counted likewise. A percentage is null where the mean size is within the margin. Agreement between methods doesn't show that they're right.", "quantities": [{"quantity": "the threshold at 0 K of dissociative attachment, with the electron on what is lost, in eV", "methods_and_checks": ["A threshold is the least energy that an electron has to bring for the parts at rest, with no barrier or resonance calculated, and a negative one means that the step gives out energy. Single points in PySCF, in a triple-zeta basis with diffuse functions (quadruple zeta for CCSD(T)), on ωB97X-D3(BJ) structures, with a shared spin–orbit shift and, unless the value is vertical, zero-point energy. A member may never have been made. Each ion has the lowest form that any start reached. Other isomers weren't searched for, and may lie lower. Thresholds of attachment aren't checked against measurements."], "members": [{"member": "e⁻ + SnMe2F → SnMe2 + F⁻", "ωB97M-V": 0.7, "PBE0-D3(BJ)": 0.78, "r²SCAN-D4": 0.93, "B2GP-PLYP-D3(BJ)": 0.62, "CCSD(T)": 0.67}, {"member": "e⁻ + SnMeF2 → SnMeF + F⁻", "ωB97M-V": 0.22, "PBE0-D3(BJ)": 0.32, "r²SCAN-D4": 0.49, "B2GP-PLYP-D3(BJ)": 0.15, "CCSD(T)": 0.21}, {"member": "e⁻ + SnF3 → SnF2 + F⁻", "ωB97M-V": -0.77, "PBE0-D3(BJ)": -0.66, "r²SCAN-D4": -0.5, "B2GP-PLYP-D3(BJ)": -0.88, "CCSD(T)": -0.78}], "agreement": {"margin": 0.05, "all methods": {"on_each_member's_sign": {"agree": 3, "disagree": 0}, "on_each_pair's_order": {"agree": 3, "disagree": 0}}, "PBE0-D3(BJ) against ωB97M-V": {"on_each_member's_sign": {"agree": 3, "disagree": 0}, "on_each_pair's_order": {"agree": 3, "disagree": 0}, "mean_difference": 0.0967, "mean_absolute_difference_as_percent_of_the_mean_size": 17.2, "mean_absolute_difference_in_changes_between_members_as_percent_of_their_mean_size": 2.0}, "r²SCAN-D4 against ωB97M-V": {"on_each_member's_sign": {"agree": 3, "disagree": 0}, "on_each_pair's_order": {"agree": 3, "disagree": 0}, "mean_difference": 0.257, "mean_absolute_difference_as_percent_of_the_mean_size": 45.6, "mean_absolute_difference_in_changes_between_members_as_percent_of_their_mean_size": 2.7}, "B2GP-PLYP-D3(BJ) against ωB97M-V": {"on_each_member's_sign": {"agree": 3, "disagree": 0}, "on_each_pair's_order": {"agree": 3, "disagree": 0}, "mean_difference": -0.0867, "mean_absolute_difference_as_percent_of_the_mean_size": 15.4, "mean_absolute_difference_in_changes_between_members_as_percent_of_their_mean_size": 2.7}, "CCSD(T) against ωB97M-V": {"on_each_member's_sign": {"agree": 3, "disagree": 0}, "on_each_pair's_order": {"agree": 3, "disagree": 0}, "mean_difference": -0.0167, "mean_absolute_difference_as_percent_of_the_mean_size": 3.0, "mean_absolute_difference_in_changes_between_members_as_percent_of_their_mean_size": 1.4}}}, {"quantity": "the threshold at 0 K of dissociative ionisation, in eV", "methods_and_checks": ["A threshold is the least energy that an electron has to bring for the parts at rest, with no barrier or resonance calculated, and a negative one means that the step gives out energy. Single points in PySCF, in a triple-zeta basis with diffuse functions (quadruple zeta for CCSD(T)), on ωB97X-D3(BJ) structures, with a shared spin–orbit shift and, unless the value is vertical, zero-point energy. A member may never have been made. Each ion has the lowest form that any start reached. Other isomers weren't searched for, and may lie lower. The check that follows covers only the members that are marked as within it. On 16 measured thresholds of dissociative ionisation (of halomethanes, three hydrides and three carbonyls), ωB97M-V is off by a mean of 0.25 eV (2.1%), which passes the limit of 3% that was set beforehand, as do its trends."], "members": [{"member": "e⁻ + SnMe2F → SnMe2⁺ + F + 2 e⁻", "ωB97M-V": 11.69, "PBE0-D3(BJ)": 11.57, "r²SCAN-D4": 11.77, "B2GP-PLYP-D3(BJ)": 11.64, "CCSD(T)": 11.78}, {"member": "e⁻ + SnMeF2 → SnMeF⁺ + F + 2 e⁻", "ωB97M-V": 12.23, "PBE0-D3(BJ)": 12.11, "r²SCAN-D4": 12.27, "B2GP-PLYP-D3(BJ)": 12.14, "CCSD(T)": 12.28}, {"member": "e⁻ + SnF3 → SnF2⁺ + F + 2 e⁻", "ωB97M-V": 13.62, "PBE0-D3(BJ)": 13.51, "r²SCAN-D4": 13.67, "B2GP-PLYP-D3(BJ)": 13.61, "CCSD(T)": 13.72}], "agreement": {"margin": 0.05, "all methods": {"on_each_member's_sign": {"agree": 3, "disagree": 0}, "on_each_pair's_order": {"agree": 3, "disagree": 0}}, "PBE0-D3(BJ) against ωB97M-V": {"on_each_member's_sign": {"agree": 3, "disagree": 0}, "on_each_pair's_order": {"agree": 3, "disagree": 0}, "mean_difference": -0.117, "mean_absolute_difference_as_percent_of_the_mean_size": 0.9, "mean_absolute_difference_in_changes_between_members_as_percent_of_their_mean_size": 0.5}, "r²SCAN-D4 against ωB97M-V": {"on_each_member's_sign": {"agree": 3, "disagree": 0}, "on_each_pair's_order": {"agree": 3, "disagree": 0}, "mean_difference": 0.0567, "mean_absolute_difference_as_percent_of_the_mean_size": 0.5, "mean_absolute_difference_in_changes_between_members_as_percent_of_their_mean_size": 2.1}, "B2GP-PLYP-D3(BJ) against ωB97M-V": {"on_each_member's_sign": {"agree": 3, "disagree": 0}, "on_each_pair's_order": {"agree": 3, "disagree": 0}, "mean_difference": -0.05, "mean_absolute_difference_as_percent_of_the_mean_size": 0.4, "mean_absolute_difference_in_changes_between_members_as_percent_of_their_mean_size": 4.1}, "CCSD(T) against ωB97M-V": {"on_each_member's_sign": {"agree": 3, "disagree": 0}, "on_each_pair's_order": {"agree": 3, "disagree": 0}, "mean_difference": 0.08, "mean_absolute_difference_as_percent_of_the_mean_size": 0.6, "mean_absolute_difference_in_changes_between_members_as_percent_of_their_mean_size": 2.6}}}, {"quantity": "the threshold at 0 K of dissociative attachment, with the electron on what remains, in eV", "methods_and_checks": ["A threshold is the least energy that an electron has to bring for the parts at rest, with no barrier or resonance calculated, and a negative one means that the step gives out energy. Single points in PySCF, in a triple-zeta basis with diffuse functions (quadruple zeta for CCSD(T)), on ωB97X-D3(BJ) structures, with a shared spin–orbit shift and, unless the value is vertical, zero-point energy. A member may never have been made. Each ion has the lowest form that any start reached. Other isomers weren't searched for, and may lie lower. Thresholds of attachment aren't checked against measurements."], "members": [{"member": "e⁻ + SnMe2F → SnMe2⁻ + F", "ωB97M-V": 3.32, "PBE0-D3(BJ)": 3.22, "r²SCAN-D4": 3.34, "B2GP-PLYP-D3(BJ)": 3.27, "CCSD(T)": 3.25}, {"member": "e⁻ + SnMeF2 → SnMeF⁻ + F", "ωB97M-V": 2.67, "PBE0-D3(BJ)": 2.6, "r²SCAN-D4": 2.76, "B2GP-PLYP-D3(BJ)": 2.63, "CCSD(T)": 2.65}, {"member": "e⁻ + SnF3 → SnF2⁻ + F", "ωB97M-V": 1.5, "PBE0-D3(BJ)": 1.44, "r²SCAN-D4": 1.63, "B2GP-PLYP-D3(BJ)": 1.43, "CCSD(T)": 1.51}], "agreement": {"margin": 0.05, "all methods": {"on_each_member's_sign": {"agree": 3, "disagree": 0}, "on_each_pair's_order": {"agree": 3, "disagree": 0}}, "PBE0-D3(BJ) against ωB97M-V": {"on_each_member's_sign": {"agree": 3, "disagree": 0}, "on_each_pair's_order": {"agree": 3, "disagree": 0}, "mean_difference": -0.0767, "mean_absolute_difference_as_percent_of_the_mean_size": 3.1, "mean_absolute_difference_in_changes_between_members_as_percent_of_their_mean_size": 2.2}, "r²SCAN-D4 against ωB97M-V": {"on_each_member's_sign": {"agree": 3, "disagree": 0}, "on_each_pair's_order": {"agree": 3, "disagree": 0}, "mean_difference": 0.08, "mean_absolute_difference_as_percent_of_the_mean_size": 3.2, "mean_absolute_difference_in_changes_between_members_as_percent_of_their_mean_size": 6.0}, "B2GP-PLYP-D3(BJ) against ωB97M-V": {"on_each_member's_sign": {"agree": 3, "disagree": 0}, "on_each_pair's_order": {"agree": 3, "disagree": 0}, "mean_difference": -0.0533, "mean_absolute_difference_as_percent_of_the_mean_size": 2.1, "mean_absolute_difference_in_changes_between_members_as_percent_of_their_mean_size": 1.6}, "CCSD(T) against ωB97M-V": {"on_each_member's_sign": {"agree": 3, "disagree": 0}, "on_each_pair's_order": {"agree": 3, "disagree": 0}, "mean_difference": -0.0267, "mean_absolute_difference_as_percent_of_the_mean_size": 1.3, "mean_absolute_difference_in_changes_between_members_as_percent_of_their_mean_size": 4.4}}}]}